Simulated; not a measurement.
{"what": "The passage of one In atom through monolayer 1H-MoS₂ with three empty S columns about one ring.", "series": ["Metals through monolayer 1H-MoS₂ with three empty S columns about one ring (the metal changes)", "In through openings in monolayer 1H-MoS₂ (the opening changes)"], "method": "Plane-wave PAW DFT in our DFT code, with a smooth cutoff about 450 eV, Gaussian smearing of 0.01 eV, a dipole correction and a search for lower electronic states at each minimum and top. Structures, and every value that names no other method, are from r²SCAN+rVV10 on Γ alone, at its own lattice constant. The values of HSE06+rVV10, rev-vdW-DF2, RPBE are single points at those structures, and not their own minima or saddles. HSE06's rVV10 has our DFT code's own fitted damping. RPBE has no dispersion. Each value under energies includes the change that r²SCAN+rVV10 gave on a Γ-centred 3×3 k-mesh. The periodic cell is neutral, with one guest, and the sheet free-standing, with no substrate, metal film or field. Energies are static, with no zero-point or thermal terms, and with collinear spin and no spin–orbit coupling.", "search": "The learned potential PET-MAD-S 1.6 proposed the structures: it dropped the atom on up to ten spots of each face (or of one, where they're alike) and put it at 16 random places in the sheet, all within 2.4 Å of the defect's middle, and relaxed 12 ways through, of which 2 had their minima relaxed in DFT. The minima and tops given here were then relaxed in r²SCAN+rVV10, with every atom free and the cell fixed, the tops by a climbing elastic band. The atom was also dropped into the widest channel in r²SCAN+rVV10 itself. The path is the lowest over all those hops, which may be joined through copies by symmetry. Hops that looked far lower than the highest weren't climbed. No path was tried on which the atom stays behind in place of one of the sheet's, so a lower route may exist. Bands were split at their relaxed dips, which then count as stops.", "lab_check": "The barriers are unchecked, as we found no measured one for a metal's passage through a known opening. Against related measurements, mostly on supported sheets or bulk crystals, r²SCAN+rVV10 missed two of our marks. Taking a top under the free atom's energy plus 0.3 eV as passable, it gave 4 of 5 reported outcomes (3 of them inferred with DFT's help), but not the only one that was blocked, Au at bilayer silica. For K on graphene it gave a binding 46% (0.46 eV) stronger, and a height just over 7% lower, than those on graphite, against marks of 25% and 7%. It met our marks on 6 bond lengths in graphene's holes (1.2% off on average; 4 are EXAFS fits of N-doped carbon powders) and on adatoms' sites and magnetism (5 of 6 right, but not Co's site).", "known_errors": "The search can miss a lower path or minimum. A second one, with other random starts and twice the effort, moved 5 of 58 random cases' barriers by over 0.1 eV: one down by 0.4 eV (53%), and four up by 8 to 14%. Another learned potential led DFT to a barrier over 0.1 eV lower in 2 of 27 (by 4 to 5%), and to such a deeper minimum in 1 of 28 (by 7% of its binding). Cells about twice as large moved 10 barriers by 0.05 eV on average (1.5% of their mean, but 45% of the smallest), and their binding energies by up to 7%, though the cases that depend most on the k-mesh weren't among them. In 4 cases VASP, on the same structures, differed by up to 0.02 eV in the barrier (at most 8%) and up to 0.13 eV in the binding energy (29% of that one).", "definitions": "A minimum counts if the guest has pulled none of the sheet's atoms from its place and lies within 3.2 Å of the defect's axis, or else only where no other was found. A landing is the lowest such one that an atom dropped from that side relaxed into, which can lie within the sheet, or at which the proposed paths stopped at over 2.1 Å from the middle on that side, if the way from there has the same top. A barrier is the path's top over that landing, so it leaves out the energy to get away again afterwards. The binding energy is the free atom's and the empty sheet's, less that of the deepest minimum that counts, which needn't lie on the path. A height is over the sheet's middle plane, as that lies about the atom. The solid metal is tetragonal In.", "empty_sheet": {"cell": "Mo27S48", "unstrained_lattice_constant_A": 3.172, "faces_are_alike": true, "widest_straight_channel_radius_to_the_nuclei_A": 1.84, "cell_moment_muB": {"r²SCAN+rVV10": 2.0, "HSE06+rVV10": 2.0, "rev-vdW-DF2": 0.0, "RPBE": 2.0}, "highest_filled_and_lowest_empty_level_from_the_upper_vacuum_eV": {"r²SCAN+rVV10": [-5.76, -5.4], "HSE06+rVV10": [-6.04, -5.14]}, "about": "This is the lowest form that was found from starts near the plain cut. One whose atoms have hopped to other sites could be lower.", "largest_move_as_the_opening_relaxed_A": 0.34}, "free_atom_moment_muB": {"r²SCAN+rVV10": 1.0, "HSE06+rVV10": 1.0, "rev-vdW-DF2": 1.0, "RPBE": 1.0}, "energies": {"barrier_from_above_eV": {"r²SCAN+rVV10": 2.27, "HSE06+rVV10": 1.84, "rev-vdW-DF2": 2.42, "RPBE": 2.96}, "binding_energy_eV": {"r²SCAN+rVV10": 3.44, "HSE06+rVV10": 3.47, "rev-vdW-DF2": 3.4, "RPBE": 2.71}, "top_over_the_free_atom_eV": {"r²SCAN+rVV10": -1.18, "HSE06+rVV10": -1.63, "rev-vdW-DF2": -0.97, "RPBE": 0.25}, "deepest_minimum_over_the_solid_metal_eV": {"r²SCAN+rVV10": -0.8}, "top_over_the_solid_metal_eV": {"r²SCAN+rVV10": 1.47}, "deepest_minimum_over_an_adatom_on_the_perfect_sheet_eV": {"r²SCAN+rVV10": -2.04, "HSE06+rVV10": -1.98, "rev-vdW-DF2": -2.12, "RPBE": -2.04}, "top_over_an_adatom_on_the_perfect_sheet_eV": {"r²SCAN+rVV10": 0.22, "HSE06+rVV10": -0.14, "rev-vdW-DF2": 0.3, "RPBE": 0.92}}, "agreement": {"barrier_from_above": "The 4 functionals span 1.12 eV (49% of r²SCAN+rVV10's value), and agree on the sign.", "binding_energy": "The 4 functionals span 0.76 eV (22% of r²SCAN+rVV10's value), and agree on the sign.", "top_over_the_free_atom": "The 4 functionals span 1.88 eV (159% of r²SCAN+rVV10's value), and differ in sign."}, "rates": {"about": "log₁₀ of the passages a second of an atom at the upper landing, by Arrhenius's law with an assumed, and not calculated, attempt frequency of 10¹³ per second. It leaves out getting away on the far side, and the atom's leaving by easier ways.", "at_100_C": {"r²SCAN+rVV10": -17.7, "HSE06+rVV10": -11.9, "rev-vdW-DF2": -19.7, "RPBE": -27.0, "spread_in_decades": 15.1}, "at_400_C": {"r²SCAN+rVV10": -4.0, "HSE06+rVV10": -0.8, "rev-vdW-DF2": -5.1, "RPBE": -9.2, "spread_in_decades": 8.4}}, "landing_from_above": {"height_A": 2.41, "nearest_neighbours_A": {"Mo": [2.85, 2.96, 2.96]}, "guest_hirshfeld_moment_muB": 0.52, "guest_bader_charge_e": 0.34, "largest_move_of_a_sheet_atom_A": 0.24, "cell_moment_muB": {"r²SCAN+rVV10": 1.0, "HSE06+rVV10": 1.0, "rev-vdW-DF2": 1.0, "RPBE": 1.0}, "highest_filled_and_lowest_empty_level_from_the_upper_vacuum_eV": {"r²SCAN+rVV10": [-5.65, -5.08], "HSE06+rVV10": [-5.86, -4.94]}}, "landing_from_below": {"height_A": -2.41, "nearest_neighbours_A": {"Mo": [2.85, 2.96, 2.96]}, "guest_hirshfeld_moment_muB": 0.52, "guest_bader_charge_e": 0.34, "largest_move_of_a_sheet_atom_A": 0.24, "cell_moment_muB": {"r²SCAN+rVV10": 1.0, "HSE06+rVV10": 1.0, "rev-vdW-DF2": 1.0, "RPBE": 1.0}, "highest_filled_and_lowest_empty_level_from_the_upper_vacuum_eV": {"r²SCAN+rVV10": [-5.85, -5.28], "HSE06+rVV10": [-6.08, -5.16]}}, "top_of_the_path": {"height_A": -0.0, "nearest_neighbours_A": {"Mo": [2.49, 2.49, 2.53]}, "guest_hirshfeld_moment_muB": 0.04, "guest_bader_charge_e": 0.08, "sheet_bonds_opened": ["Mo–Mo from 2.81 to 4.07 Å", "Mo–Mo from 2.84 to 4.60 Å"], "largest_move_of_a_sheet_atom_A": 1.22, "cell_moment_muB": {"r²SCAN+rVV10": 1.0, "HSE06+rVV10": 1.0, "rev-vdW-DF2": 1.0, "RPBE": 1.0}, "highest_filled_and_lowest_empty_level_from_the_upper_vacuum_eV": {"r²SCAN+rVV10": [-5.84, -5.43], "HSE06+rVV10": [-6.08, -5.38]}, "energy_of_bending_the_sheet_alone_eV": 2.32}, "path": {"about": "From above to below, in r²SCAN+rVV10, without the finer mesh. Energies count from the landing from above, and the images' include the smearing's entropy.", "steps": [{"minimum_eV": 0.0, "height_A": 2.41, "nearest_neighbours_A": {"Mo": [2.85, 2.96, 2.96]}}, {"hop": "climbed", "top_eV": 0.25, "images_height_A": [2.41, 2.37, 2.38], "images_eV": [0.0, 0.25, 0.25], "images_cell_moment_muB": [1.0, 1.0, 1.0]}, {"minimum_eV": 0.25, "height_A": 2.38, "nearest_neighbours_A": {"Mo": [2.92, 2.92, 2.92]}}, {"hop": "not climbed, as it looked far lower than the highest"}, {"minimum_eV": 0.43, "height_A": 1.73, "nearest_neighbours_A": {"Mo": [2.73, 2.73, 2.81]}}, {"hop": "climbed", "top_eV": 2.25, "images_height_A": [1.73, 1.43, 0.68, -0.0, -0.89, -1.62, -1.99, -2.39], "images_eV": [0.43, 0.61, 1.75, 2.25, 1.41, 0.46, 0.5, 0.05], "images_cell_moment_muB": [1.0, 1.0, 1.0, 1.0, 1.0, 1.0, 1.0, 1.0]}, {"minimum_eV": 0.0, "height_A": -2.41, "nearest_neighbours_A": {"Mo": [2.85, 2.96, 2.96]}}], "crosses_this_far_from_the_axis_A": 1.6, "higher_paths_tops_eV": [2.3]}, "structures": {"about": "Cartesian positions in Å, from r²SCAN+rVV10, of the guest and of 24 of the sheet's atoms about its way.", "cell": [[14.276, 8.242, 0.0], [-14.276, 8.242, 0.0], [0.0, 0.0, 17.0]], "empty": ["Mo 3.05 1.74 0.00", "S -3.13 3.54 1.55", "S -3.13 3.54 -1.55", "Mo 0.00 1.65 0.00", "Mo -1.56 4.42 0.00", "S 0.00 3.32 1.59", "S 0.00 3.32 -1.59", "Mo 1.56 4.42 0.00", "S 3.13 3.54 1.55", "S 3.13 3.54 -1.55", "Mo -3.07 -3.56 0.00", "S -1.51 -4.49 1.54", "S -1.51 -4.49 -1.54", "Mo 0.00 -3.51 0.00", "Mo -1.57 -0.68 0.00", "Mo 1.57 -0.68 0.00", "S 2.95 -1.66 1.58", "S 2.95 -1.66 -1.58", "Mo -4.66 -0.88 0.00", "S -2.95 -1.66 1.58", "S -2.95 -1.66 -1.58", "S -4.67 0.93 1.55", "S -4.67 0.93 -1.55", "Mo -3.05 1.74 0.00"], "landing_from_above": ["In -0.15 -0.09 2.42", "Mo 3.09 1.78 0.01", "S -3.12 3.52 1.53", "S -3.12 3.52 -1.53", "Mo 0.23 1.58 0.01", "Mo -1.54 4.41 0.00", "S 0.05 3.34 1.57", "S 0.04 3.32 -1.57", "Mo 1.58 4.44 0.00", "S 3.16 3.58 1.55", "S 3.15 3.57 -1.55", "Mo -3.11 -3.59 0.00", "S -1.54 -4.49 1.55", "S -1.53 -4.49 -1.55", "Mo -0.06 -3.48 0.00", "Mo -1.50 -0.87 0.03", "Mo 1.49 -0.59 0.00", "S 2.91 -1.63 1.57", "S 2.90 -1.63 -1.57", "Mo -4.66 -0.90 0.00", "S -3.00 -1.73 1.59", "S -2.95 -1.71 -1.56", "S -4.66 0.92 1.55", "S -4.65 0.92 -1.55", "Mo -3.04 1.68 0.00"], "landing_from_below": ["In -0.15 -0.09 -2.42", "Mo 3.09 1.78 0.00", "S -3.12 3.52 1.53", "S -3.12 3.52 -1.53", "Mo 0.23 1.58 0.00", "Mo -1.54 4.41 0.00", "S 0.04 3.33 1.57", "S 0.04 3.34 -1.57", "Mo 1.58 4.44 0.00", "S 3.15 3.57 1.55", "S 3.16 3.58 -1.55", "Mo -3.11 -3.59 0.00", "S -1.53 -4.49 1.55", "S -1.54 -4.49 -1.55", "Mo -0.06 -3.48 0.00", "Mo -1.50 -0.87 -0.03", "Mo 1.49 -0.59 0.00", "S 2.90 -1.63 1.57", "S 2.91 -1.63 -1.57", "Mo -4.66 -0.90 0.00", "S -2.95 -1.71 1.56", "S -3.00 -1.73 -1.59", "S -4.65 0.92 1.55", "S -4.66 0.92 -1.55", "Mo -3.04 1.68 0.00"], "top_of_the_path": ["In -1.49 0.66 0.00", "Mo 3.18 1.92 0.00", "S -3.22 3.75 1.61", "S -3.22 3.75 -1.61", "Mo 0.73 1.88 0.00", "Mo -1.58 4.44 0.00", "S 0.14 3.49 1.58", "S 0.14 3.49 -1.58", "Mo 1.68 4.60 0.00", "S 3.24 3.70 1.57", "S 3.24 3.70 -1.57", "Mo -3.14 -3.79 0.00", "S -1.65 -4.74 1.62", "S -1.65 -4.74 -1.62", "Mo -0.17 -3.88 0.00", "Mo -1.05 -1.78 0.00", "Mo 1.57 -0.62 0.00", "S 2.92 -1.65 1.57", "S 2.92 -1.65 -1.57", "Mo -4.57 -0.84 0.00", "S -2.83 -1.90 1.55", "S -2.83 -1.90 -1.55", "S -4.83 0.94 1.60", "S -4.83 0.94 -1.60", "Mo -3.53 2.09 0.00"]}, "run_times": ["relaxation with r²SCAN+rVV10 in our DFT code (3 atoms): 6 s on 8 vCPUs (AMD EPYC).", "starting structures, relaxed by the learned potential PET-MAD-S 1.6 (75 atoms): 55 s on 4 vCPUs (AMD EPYC).", "r²SCAN+rVV10 relaxations in our DFT code, with searches for lower electronic states, 26 runs (75 to 76 atoms): 269 to 1,245 s each on 16 vCPUs (AMD EPYC, AMD EPYC 9755, Intel Xeon).", "a search for resting places and paths, by the learned potential PET-MAD-S 1.6 (76 atoms): 619 s on 8 vCPUs (AMD EPYC).", "r²SCAN+rVV10 climbing elastic band in our DFT code, with a search for lower electronic states at its top, 3 runs (76 atoms): 2,927 to 5,573 s each on 16 vCPUs (Intel Xeon).", "single points in our DFT code, with searches for lower electronic states, by r²SCAN+rVV10, rev-vdW-DF2, RPBE, 5 runs (1 to 76 atoms): 237 to 3,038 s each on 16 vCPUs (AMD EPYC, Intel Xeon).", "HSE06+rVV10 single point in our DFT code, started from r²SCAN+rVV10's, with searches for lower electronic states, 4 runs (1 to 76 atoms): 30 to 83 s each on one H100.", "single points in our DFT code, with searches for lower electronic states, by r²SCAN+rVV10 (75 atoms): 1,041 s on 16 vCPUs (Intel Xeon).", "HSE06+rVV10 single point in our DFT code, started from r²SCAN+rVV10's, with searches for lower electronic states (75 atoms): 61 s on one H200.", "r²SCAN+rVV10 relaxation of the solid metal in our DFT code (1 atoms): 17 s on 8 vCPUs (AMD EPYC)."]}